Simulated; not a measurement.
{"formula": "SrAg4Ge2", "space_group": "Cmmm", "property": "Bader charges", "method": {"name": "r²SCAN, with Bader's analysis of the density", "program": "our DFT code", "known_error": "In our tests on over 100 crystals, our DFT code's and VASP's mean charges of an element differed by 0.01 e in the median, and by about 0.3 e at most, in perchlorates, where our DFT code's match a calculation with all the electrons."}, "notes": ["A Bader charge is not an oxidation state: in a salt it's usually smaller, and in an alloy it also counts how the atoms share the space.", "Our own script averages the atoms' charges, and gives any maximum of the density on a bond between two like atoms of a non-metal or metalloid to those atoms.", "Electrons between the atoms, as in an electride, count as an atom's unless the density has a maximum there."], "values": {"mean_charges_e": {"Sr": 1.41, "Ag": -0.15, "Ge": -0.4}, "mean_basin_volumes_Å3": {"Sr": 19.0, "Ag": 19.9, "Ge": 22.0}}, "structure": {"cell": {"a": 4.442, "b": 14.436, "c": 4.447}, "sites": [["Sr", "2a", 0, 0, 0], ["Ag", "4i", 0, 0.3147, 0], ["Ag", "4j", 0, 0.1848, 0.5], ["Ge", "4j", 0, 0.4139, 0.5]], "relaxed_in": "r²SCAN", "starting_structure": "a calculated one from the Alexandria database"}, "ground_state": {"method": "r²SCAN", "program": "our DFT code", "energy_above_hull_meV_per_atom": 35, "magnetic_order": "none"}, "run_times": {"this_property": ["Our DFT code, r²SCAN single point with Bader charges (7 atoms, 648 k-points): 26 s on 16 vCPUs (AMD EPYC)."]}}